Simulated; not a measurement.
{"formula": "BaAl2(P2O7)2", "space_group": "P-1", "property": "point defect", "of": {"defect": "interstitial H"}, "method": {"name": "HSE06 supercell at one k-point, with the atoms held where r²SCAN left them after a search in PBEsol, and corrected for its size", "program": "VASP 6.6.1, with our DFT code for the band gap and the permittivities, and pydefect 0.10.1 for the correction", "known_error": "Hydrogen's levels were 0.09 eV from measured ones on average in eight semiconductors, though in wide gaps it came out deep where a shallow state is also seen."}, "notes": ["Charges from +1 to −3 were calculated, in a supercell of 84 atoms whose images lie 9.6 Å apart. There, at one mean-value k-point, away from Γ, VASP relaxed 16 defect structures with PBEsol, and then, with r²SCAN, the best at each charge that the defect held. A relaxation stops, often at its first step in the second functional, once it is predicted to gain under 4 meV more in the first or 8 meV in the second, and that gain is counted. One that runs out of steps may have up to 50 meV left. The size correction (after Kumagai and Oba) uses a static permittivity of 5.5 to 7.7 by axis.", "Only its likeliest places were calculated, so a lower one may have been missed. Only the nearest neighbours are listed, so longer bonds may be left out.", "The remaining notes are on the crystal's structure and ground state.", "The gap in r²SCAN is typically 20 to 30% too narrow, by our tests."], "caution": "Some of these results are doubtful; see the notes after them.", "values": {"host_band_gap_eV": 7.47, "stable_charges": [1, -1], "transition_levels": [{"charges": "+1/-1", "above_valence_band_eV": 4.32, "below_conduction_band_eV": 3.16}]}, "structure": {"cell": {"a": 6.041, "b": 6.088, "c": 7.778, "alpha": 96.59, "beta": 102.3, "gamma": 104.67}, "sites": [["Ba", "1a", 0, 0, 0], ["Al", "2i", 0.3775, 0.6907, 0.2293], ["P", "2i", 0.1808, 0.4648, 0.8073], ["P", "2i", 0.4881, 0.2444, 0.3372], ["O", "2i", 0.0747, 0.6762, 0.2627], ["O", "2i", 0.2259, 0.6382, 0.9772], ["O", "2i", 0.2464, 0.6144, 0.6593], ["O", "2i", 0.3238, 0.3692, 0.2371], ["O", "2i", 0.3328, 0.3001, 0.8288], ["O", "2i", 0.4293, 0.0077, 0.2225], ["O", "2i", 0.4789, 0.2409, 0.5271]], "relaxed_in": "r²SCAN", "starting_structure": "a guess, made by putting other elements into another crystal's structure, and relaxing or resizing it with learned potentials"}, "ground_state": {"method": "r²SCAN", "program": "our DFT code", "energy_above_hull_meV_per_atom": 0, "magnetic_order": "none"}, "notes_on_the_results": {"notes": ["VASP then ran HSE06 on three of the defect's structures and on the perfect cell, with the atoms held. Those are the states that were stable in r²SCAN or might become so, and the hybrid hasn't tested any other charge. The valence-band top is the perfect cell's highest level, moved by r²SCAN's step from its k-point to the true top, and the gap of 7.5 eV is HSE06's by our DFT code.", "As the Fermi level rises through the gap, the defect's charge goes from +1 to −1. (+1/−1) lies 4.32 eV above the valence-band top and 3.16 eV below the conduction-band bottom. It takes more than one electron at once (negative U), and there the charge 0 lies 1.60 eV higher.", "Counting from the valence-band top, the study from r²SCAN's energies, in the same gap, has (+1/−1) at 4.24 eV.", "At a charge of +1, it has 1 O at 1.01 Å. At a charge of −1, it has 1 P at 1.41 Å, and one P atom has moved 0.8 Å towards it.", "HSE06 often makes so wide a gap too narrow, by a few tenths of an eV or, in the widest, by over 2 eV, so levels may lie further from one edge or both than is given, and one just inside the true gap may be missed."]}, "run_times": {"this_property": ["Our DFT code, r²SCAN single point (21 atoms, 45 k-points): 14 s on 4 vCPUs (AMD EPYC).", "Our DFT code, HSE06 single point with band energies (21 atoms, 18 k-points, bands at 2 k-points): 75 s on 16 vCPUs (AMD EPYC).", "Our DFT code, r²SCAN single point with band energies (21 atoms, 80 k-points, bands at 4 k-points): 8 s on 16 vCPUs (AMD EPYC).", "Our DFT code, r²SCAN DFPT Γ-point phonons, permittivity and Born charges with their ground state (21 atoms, 45 k-points, further k-points of its own for the field's response): 46 s on 16 vCPUs (AMD EPYC).", "pydefect, finite-size charge corrections, 19 runs: 2 to 3 s each on 4 vCPUs (AMD EPYC), summing to 46 s.", "Its runs, timed or not, include those on the perfect crystal, and the semilocal search for the defect's structures."]}}